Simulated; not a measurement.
{"formula": "MgHgZn2S4", "space_group": "I-42m", "property": "point defect", "of": {"defect": "N on S's site"}, "method": {"name": "r²SCAN supercell at one k-point, searched from several starting structures in PBEsol, corrected for its size, and set against HSE06's band edges", "program": "VASP 6.6.1, with our DFT code for the band edges and the permittivity, and pydefect 0.10.1 for the correction", "known_error": "Twenty-four acceptors' levels were 0.26 eV from measured ones on average, and mostly too deep; formation energies were 0.5 eV off for Schottky and Frenkel pairs, nearly all in halides, and a like calculation of neutral oxygen vacancies was 0.8 eV off."}, "notes": ["N₂ is taken as no richer than at 1000 K and 1 bar, and all else is at 0 K.", "The remaining notes are on the crystal's structure and ground state.", "The gap in r²SCAN is typically 20 to 30% too narrow, by our tests."], "caution": "Some of these results are doubtful; see the notes after them.", "values": {"host_band_gap_eV": 2.68, "stable_charges": [3, 1, -1], "further_charges_may_be_stable": true, "transition_levels": [{"charges": "+3/+1", "above_valence_band_eV": 0.35, "below_conduction_band_eV": 2.33}, {"charges": "+1/-1", "above_valence_band_eV": 0.58, "below_conduction_band_eV": 2.09}], "formation_energy_with_fermi_level_at_valence_band_top_eV": {"+3": 2.94, "+2": 3.46, "+1": 3.63, "-1": 4.8}, "formation_energy_with_fermi_level_in_mid_gap_eV": 3.46, "growth_for_these_energies": {"favours_the_defect": "most", "chemical_potentials_from_elements_at_0_K_eV": {"N": -1.03, "S": -0.48}, "in_equilibrium_with": ["the phases into which the crystal would decompose, in its place", "elemental Hg", "N₂ gas at 1000 K and 1 bar", "solid HgS from the Materials Project"]}, "unpaired_electrons": {"+3": 2, "+1": 0, "-1": 0}}, "structure": {"cell": {"a": 5.544, "c": 11.337}, "sites": [["Mg", "2a", 0, 0, 0], ["Hg", "2b", 0, 0, 0.5], ["Zn", "4d", 0, 0.5, 0.25], ["S", "8i", 0.2406, 0.2406, 0.1358]], "relaxed_in": "r²SCAN", "starting_structure": "a calculated one from the Alexandria database"}, "ground_state": {"method": "r²SCAN", "program": "our DFT code", "energy_above_hull_meV_per_atom": 31, "magnetic_order": "none"}, "notes_on_the_results": {"notes": ["Charges from +3 to −1 were calculated, in a supercell of 48 atoms whose images lie 10.4 Å apart. There, at one mean-value k-point, away from Γ, VASP relaxed 20 defect structures with PBEsol, and then, with r²SCAN, the best at each charge that the defect held. A relaxation stops, often at its first step in the second functional, once it is predicted to gain under 4 meV more in the first or 8 meV in the second, and that gain is counted. One that runs out of steps may have up to 50 meV left. The size correction (after Kumagai and Oba) uses a static permittivity of 9.9.", "Aligned by the mean electrostatic potential, HSE06's valence-band top lies 0.42 eV below r²SCAN's, and its conduction-band bottom 0.19 eV above r²SCAN's, whose gap is 2.07 eV with the supercell's settings. These values leave out spin–orbit coupling, which hardly changes the ground state's gap. Unless it is said below, a deep level stays put while those edges move, so its depth changes by that edge's shift.", "The level (+3/+1) takes more than one electron at once (negative U), and there the charge +2 lies 0.18 eV higher. The level (+1/−1) takes more than one electron at once, but there the charge 0 lies 0.03 eV higher with its hole self-trapped (and its self-interaction taken out), so near that a negative U isn't shown.", "At a charge of −1, it has 2 Zn at 1.97 Å, 1 Mg at 2.02 Å and 1 Hg at 2.19 Å, where S had 2 Zn at 2.35 Å, 1 Mg at 2.44 Å and 1 Hg at 2.55 Å. At a charge of +1, it has 1 S at 1.80 Å, 2 Zn at 2.05 Å and 1 Mg at 2.09 Å, where S had 2 Zn at 2.35 Å, 1 Mg at 2.44 Å and 1 Hg at 2.55 Å (of which 1 Hg is now 4.15 Å away), and lies 1.0 Å off the site, and one S atom has moved 1.0 Å towards the defect's site. At a charge of +3, with two unpaired electrons and 62% of the atoms' spin on one N, it has 1 S at 1.54 Å and 1 Mg at 1.97 Å, where S had 2 Zn at 2.35 Å, 1 Mg at 2.44 Å and 1 Hg at 2.55 Å (of which 1 Hg is now 5.19 Å away and 2 Zn are now 4.06 Å away), and lies 2.5 Å off the site.", "These energies put the crystal 31 meV per atom above its competing phases of other formulas, so it is taken as level with them, which narrows the chemical potentials' range or fixes them.", "The following capture's numbers are only for information, and aren't settled, since one of its two states is never stable. At a charge of 0 the defect can capture an electron from the conduction-band bottom, which frees 2.13 eV. The atoms then move, by 2.6 amu^½ Å in mass-weighted distance, and give 0.39 eV to phonons, so the emission peaks at 1.74 eV. Of that relaxation, 0.15 eV is the correction for the cell's size, mostly for the ions' polarisation beyond it. The motion and its forces are only those within the cell. By the forces that set off that motion, the phonons' mean energy is 37 meV, and so the Huang–Rhys factor is 10. That makes the band 0.28 eV wide at half its height in the cold, and 0.36 eV at 300 K. The two states' parabolas cross 1.9 eV up, which is the classical barrier to capture without light. Any error in HSE06's gap passes into these energies. This capture is at the level (0/−1), 0.55 eV above the valence-band top and 2.13 eV below the conduction-band bottom. That isn't among the levels above, since the state at a charge of 0 misses being stable by 0.03 eV where it comes nearest. In that state the hole traps itself. 43% of its orbital is on one N, with 11% on one Hg and 11% on one S nearby. The N's 2 bonds to Zn, of 1.97 Å, lengthen by 0.03 Å, its bond to Mg, of 2.02 Å, lengthens by 0.14 Å, and its bond to Hg, of 2.19 Å, lengthens by 0.06 Å.", "With the Fermi level at the valence-band top, the formation energy is 4.25 eV at a charge of 0. By these runs that charge is never stable.", "The level (+3/+1) lies inside r²SCAN's own valence band, and would leave the gap if it moved with that edge to HSE06's. Each charge's spin was chosen at a k-point that splits degenerate levels, and in PBEsol unless another came close there, so a higher one may be the true one. At a charge of +3 it has moved so far that it is really an interstitial beside a vacancy. Only the nearest neighbours are listed, so longer bonds may be left out. HSE06 often makes so wide a gap too narrow, by a few tenths of an eV or, in the widest, by over 2 eV, so levels may lie further from one edge or both than is given, and one just inside the true gap may be missed. The edges' error also passes into the formation energies of charged states, and of those with a shallow or localised carrier."]}, "run_times": {"this_property": ["Our DFT code, r²SCAN single point (8 atoms, 75 k-points): 6 s on 4 vCPUs (AMD EPYC).", "Our DFT code, HSE06 single point (8 atoms, 75 k-points): 24 s on 16 vCPUs (AMD EPYC).", "Our DFT code, r²SCAN single point with band energies (8 atoms, 147 k-points, bands at 4 k-points): 8 s on 4 vCPUs (AMD EPYC).", "Our DFT code, r²SCAN DFPT Γ-point phonons, permittivity and Born charges with their ground state (8 atoms, 5×5×5 k-mesh, further k-points of its own for the field's response): 35 s on 16 vCPUs (AMD EPYC).", "pydefect, finite-size charge corrections, 28 runs: 2 to 3 s each on 4 vCPUs, summing to 68 s.", "Its runs, timed or not, include those on the perfect crystal, and any on an element, but not those behind its hull of competing phases."]}}